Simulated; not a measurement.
{"material": "amorphous In₃₃Ga₂₆Sn₂₂Zn₁₉ oxide", "nominal_atomic_percent": {"Ga": 10.34, "In": 13.12, "O": 60.24, "Sn": 8.75, "Zn": 7.55}, "how_its_cells_were_made": "The learned potential PET-MAD-S 1.6 cooled 6 melts of about 102 atoms (starting temperature 3500 to 4100 K) at 78 to 270 K/ps, with its pressure corrected to DFT's, to 45% of their starting temperature, and then to 300 K in a few ps. VASP, in r²SCAN+rVV10 without spin, then relaxed each glass's atoms and volume at 0 K. Springs kept the hot anions from pairing. So fast a quench leaves more disorder than a real glass has, and the composition may really crystallise or unmix.", "cell": "Number 2 of 6. One cell's values scatter about the glass's.", "atoms_in_the_cell": {"Ga": 10, "In": 14, "O": 61, "Sn": 9, "Zn": 7}, "structure": {"method": "A learned potential's quench, last relaxed in r²SCAN+rVV10 by our DFT code.", "cubic_cell_side_angstrom": 10.843, "positions_angstrom": {"Ga": [[10.31, 8.03, 8.08], [10.46, 4.63, 1.75], [8.1, 2.48, 0.89], [10.05, 6.04, 9.94], [0.21, 7.65, 1.92], [2.49, 0.63, 2.44], [10.25, 10.71, 2.12], [5.33, 2.0, 8.77], [10.02, 6.68, 4.67], [5.62, 3.45, 1.87]], "In": [[1.87, 8.75, 4.8], [2.78, 4.81, 5.87], [8.45, 2.84, 8.21], [0.84, 1.39, 4.86], [3.14, 4.26, 10.69], [3.78, 1.45, 5.76], [6.2, 4.1, 5.48], [1.22, 9.33, 10.3], [5.85, 10.53, 0.88], [9.4, 9.56, 5.81], [1.02, 0.43, 7.83], [6.5, 10.71, 6.67], [4.82, 7.64, 6.56], [8.94, 10.79, 9.62]], "O": [[7.73, 2.96, 4.61], [4.77, 3.58, 9.44], [9.71, 8.93, 1.92], [10.13, 6.28, 0.9], [9.58, 4.66, 8.87], [6.66, 10.0, 2.78], [6.47, 1.78, 1.93], [1.49, 3.38, 9.68], [9.97, 2.91, 6.71], [5.94, 9.03, 5.42], [3.83, 3.24, 1.54], [0.62, 7.39, 3.73], [1.44, 5.23, 7.34], [6.79, 1.67, 7.66], [5.1, 0.76, 10.13], [7.45, 9.55, 10.48], [1.1, 3.81, 4.65], [5.67, 4.35, 3.42], [6.7, 7.01, 2.45], [8.94, 7.32, 9.09], [4.19, 5.93, 7.57], [8.74, 8.06, 4.38], [2.59, 8.78, 8.67], [2.69, 7.48, 6.24], [10.66, 9.7, 8.75], [7.06, 4.08, 0.86], [7.07, 7.22, 7.19], [4.33, 3.42, 6.06], [0.6, 7.1, 9.22], [4.48, 9.09, 10.83], [10.5, 7.81, 6.31], [9.9, 3.16, 0.78], [6.37, 6.57, 9.82], [8.2, 9.76, 7.75], [10.38, 1.56, 8.92], [8.7, 0.85, 2.04], [4.51, 5.93, 1.3], [5.42, 9.14, 8.1], [1.71, 8.25, 1.07], [1.44, 4.69, 1.54], [10.66, 0.08, 0.3], [7.02, 4.33, 7.47], [1.56, 1.91, 1.54], [5.69, 6.22, 5.15], [4.37, 0.7, 7.65], [2.98, 6.18, 10.04], [3.94, 8.06, 3.57], [9.13, 5.46, 5.75], [8.15, 0.16, 5.24], [0.49, 10.37, 5.92], [1.86, 1.86, 6.64], [10.06, 1.98, 3.86], [3.26, 10.29, 5.04], [2.15, 0.32, 9.66], [9.77, 5.1, 3.36], [3.18, 5.3, 3.89], [5.62, 0.82, 4.74], [7.97, 1.77, 10.05], [0.98, 10.55, 3.15], [4.09, 10.71, 2.21], [2.75, 1.88, 3.85]], "Sn": [[7.07, 8.23, 8.96], [4.0, 10.17, 9.19], [2.42, 6.75, 8.24], [4.9, 6.26, 3.25], [0.54, 1.98, 10.69], [9.68, 3.67, 4.85], [7.46, 1.14, 3.66], [2.38, 3.7, 2.97], [4.88, 9.83, 3.87]], "Zn": [[0.47, 3.7, 7.96], [8.37, 5.75, 7.52], [3.61, 7.47, 0.54], [7.22, 7.37, 5.22], [7.93, 8.45, 2.52], [5.62, 5.16, 8.67], [6.54, 6.02, 0.78]]}}, "density": {"method": "The volume that VASP's r²SCAN+rVV10 gave after the learned potential's quench.", "known_error": "It was 4% from the measured density (root mean square) in 45 oxide glasses and dense films.", "g_per_cm3": 6.26}, "thermal_conductivity": {"method": "Calculated by the harmonic theory of Allen and Feldman, in r²SCAN+rVV10 without spin, by our plane-wave PAW DFT code. That relaxed the cell's atoms again at its volume, to 0.003 eV/Å, and found its force constants by perturbation theory, at 500 eV and Γ. They were interpolated to 4×4×4 wavevectors, with the long-ranged forces of the Born charges. A mode's diffusivity sums its couplings to the others by the heat flux, and we gave that sum's delta function a Gaussian's standard deviation of 1 meV, which is four spacings of the lower half of the modes. The modes have Bose–Einstein statistics, and the structure is frozen at every temperature. Anharmonicity, the long free paths of sound waves, any electrons' heat and a film's interfaces are left out.", "known_error": "It usually reads low, and it failed its check on films. For about 55 bulk oxide glasses at room temperature, it gave a median 0.8 of the measured value, and 0.65 to 1.1 for eight in ten. About a quarter of those were measured as diffusivities, which we multiplied by our own heat capacities. For 19 oxide and nitride films the median was 0.8 too, but that range was 0.5 to 1.6, and it predicted the changes between one laboratory's films no better than assuming none. In–Zn and In–Ga–Zn oxides read 0.45 to 0.75, and no oxide of Hf or Zr could be checked. Other temperatures are nearly unchecked, and the cold values can be much lower still, as Si₃N₄'s was at 100 K.", "at_300_k_w_per_m_k": 0.779, "along_x_y_and_z_at_300_k_w_per_m_k": [0.769, 0.793, 0.776], "by_temperature_w_per_m_k": {"100 K": 0.448, "150 K": 0.582, "200 K": 0.673, "250 K": 0.736, "300 K": 0.779, "400 K": 0.832, "500 K": 0.861, "600 K": 0.879}}, "dielectric_response": {"method": "Perturbation theory in r²SCAN+rVV10 by our DFT code, on a shifted 2×2×2 mesh, with the ions' part from the harmonic modes at Γ. One soft mode can dominate that part in a cell.", "known_error": "These weren't themselves checked against measurements. In 356 oxide cells both constants were a median 2% above those of a method in VASP, whose static constant erred by about 25% against measured oxides. That one was 1.6 to 1.8 times too high for five of nine films with much La or Zr, and only 0.4 to 0.6 of the four highest measured constants, those of Nb₂O₅, SrTa₂O₆, LaLuO₃ and a bismuth borate.", "electronic_dielectric_constant": 4.18, "static_dielectric_constant": 15.9, "mean_born_charges_e": {"Ga": 2.92, "In": 3.28, "O": -2.07, "Sn": 4.0, "Zn": 2.18}}, "notes_on_the_results": {"remarks": ["1 of the 6 melts showed Bragg peaks at first, and ended amorphous only when cooled again, faster."]}, "run_times": ["r²SCAN+rVV10 relaxation, perturbation theory with a field and Allen–Feldman sums in our DFT code (101 atoms): 722 s on 16 vCPUs (AMD EPYC)."]}